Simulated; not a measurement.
{"formula": "Ca2Pt", "space_group": "P-62m", "property": "orbital make-up of the electronic states", "method": {"name": "r²SCAN, with Löwdin's projections of the states", "program": "our DFT code", "known_error": "In our tests on 61 crystals, our DFT code and VASP agreed within 0.05 eV on a centre and 1 point on a share nine times in ten, but another choice of orbitals often changes a share by 10 to 60% of itself, and typically moves a centre by 0.1 eV, or by 0.3 for an early metal's d and 0.7 for a metal's p."}, "notes": ["Our DFT code projects the states on free atoms' orbitals, made orthogonal by Löwdin's method, and our own script averages over energy, so counts and shares are approximate.", "A shell's centre is the mean energy of the middle 80% of its filled states, over all its element's atoms, and its marks are the means around their 10% and 90% points. Its count includes its share of the bonds, so a formally empty shell has one too.", "Energies are from the Fermi level, and states are counted down to −12 eV. A shell may have gaps between its marks, so its centre is a mean and needn't be a level. Weight in a distant band can pull a mark far out, and the centre too.", "Densities of states are of both spins, and are converged to about 5%, except beside narrow peaks and in dips. Those at the Fermi level are averaged over about 0.1 eV, so beside a steep edge they take in its tail.", "The empty d shell of Ca is projected on for the shares, and not for the counts.", "The d shell of Ca is wide enough to take in part of the neighbours' states, so its weight at the Fermi level can be too high.", "These states are calculated without spin–orbit coupling, which would split Pt 5d."], "caution": "Some of these results are doubtful; see the notes after them.", "structure": {"cell": {"a": 7.803, "c": 4.39}, "sites": [["Ca", "3f", 0.4109, 0, 0], ["Ca", "3g", 0.7426, 0, 0.5], ["Pt", "1a", 0, 0, 0], ["Pt", "2d", "1/3", "2/3", 0.5]], "relaxed_in": "r²SCAN", "starting_structure": "a calculated one from the Alexandria database"}, "values": {"filled_shells": {"Pt 5d": {"electrons_per_atom": 9.5, "centre_eV": -2.99, "lower_mark_eV": -3.4, "upper_mark_eV": -2.6}}, "states_at_the_fermi_level_per_eV_per_atom": 0.38, "mean_states_per_eV_per_atom_in_ranges_from_the_fermi_level": {"−1.5 to 0 eV": 0.42, "−0.3 to 0 eV": 0.31, "0 to 0.3 eV": 0.37, "0 to 1.5 eV": 0.7}, "shares_at_the_fermi_level_percent": {"Ca 3d": 48, "Pt 5d": 7, "the rest": 45}, "states_at_the_fermi_level_per_eV_per_atom_of_its_element": {"Ca 3d": 0.27, "Pt 5d": 0.078}}, "ground_state": {"method": "r²SCAN", "program": "our DFT code", "energy_above_hull_meV_per_atom": 20, "magnetic_order": "none"}, "notes_on_the_results": {"notes": ["Within 1.5 eV of the Fermi level the density of states, per eV and atom and averaged over about 0.1 eV, is highest (1.01) at +1.40 eV. Within 1.5 eV of the Fermi level it is lowest (0.26) at the lower end of that range.", "The rest of the states lies in shells that aren't named, such as most elements' outer s, or in no orbital, as between the atoms. At the Fermi level it is so large that the named shells are a poor description. Most metals' empty p shells aren't projected on, so their neighbours' counts and shares take in part of that weight.", "The remaining notes are on the crystal's structure and ground state.", "Another structure of this formula, one built by analogy with a form of Yb₂Pt, in space group Pnma, lies 8 meV per atom below the crystal."]}, "run_times": {"this_property": ["Our DFT code, r²SCAN single point with density of states, 2 runs (9 atoms, 288 k-points, 1,500-point k-mesh for the density of states): 25 s each on 16 vCPUs (AMD EPYC).", "Of these, the runs added for the analysis of the shells (methods run: r²SCAN) used 6.7 vCPU-minutes.", "Of these, the runs added for the analysis of the Fermi level (methods run: r²SCAN) used 6.7 vCPU-minutes.", "A calculation may also rest on runs that weren't added for it."]}}